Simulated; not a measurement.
{"formula": "RbNaS", "space_group": "P4/nmm", "property": "effective masses", "method": {"name": "r²SCAN+rVV10 without spin–orbit coupling or phonons, as the bare bands' conductivity masses, averaged over each edge's carriers at 300 K", "program": "The DFT code and BoltzTraP2 26.3.1", "known_error": "In our tests against HSE06 with spin–orbit coupling, r²SCAN's mean masses were 8% off for the electrons of 12 semiconductors and 13% off for the holes of nine, which were mostly too light."}, "notes": ["A carrier's mass is the harmonic mean over directions.", "The distance to the next band is the least at one k-point, among the states within 0.1 eV of the edge.", "Spin–orbit coupling splits a degenerate valence top, and can make the holes' density-of-states mass lighter.", "The remaining notes are on the crystal's structure and ground state.", "The gap in r²SCAN+rVV10 is typically 20 to 30% too narrow, by our tests."], "caution": "The crystal's structure or ground state is in some doubt; see the notes after the results.", "structure": {"origin_choice": 2, "cell": {"a": 4.664, "c": 7.508}, "sites": [["Rb", "2c", 0.25, 0.25, 0.3509], ["Na", "2a", 0.75, 0.25, 0], ["S", "2c", 0.25, 0.25, 0.7943]], "relaxed_in": "r²SCAN+rVV10", "starting_structure": "a measured one from the Crystallography Open Database"}, "values": {"electron_mass_mₑ": 0.31, "electron_masses_by_direction_mₑ": {"in the ab plane": 0.31, "along c": 0.3}, "electron_density_of_states_mass_mₑ": 0.3, "effective_density_of_conduction_states_at_300_K_per_cm3": 4.2e+18, "conduction_bottom_at": "Γ", "distance_to_the_next_conduction_band_eV": 0.96, "hole_mass_mₑ": 2.3, "hole_masses_by_direction_mₑ": {"in the ab plane": 1.7, "along c": 6.9}, "hole_density_of_states_mass_mₑ": 3.9, "effective_density_of_valence_states_at_300_K_per_cm3": 1.9e+20, "valence_top_at": "Z", "distance_to_the_next_valence_band_eV": 0.0}, "ground_state": {"method": "r²SCAN+rVV10", "program": "dft", "energy_above_hull_meV_per_atom": 0, "magnetic_order": "none"}, "notes_on_the_results": {"notes": ["Two bands meet at the valence top.", "The remaining notes are on the crystal's structure and ground state.", "Learned potentials relaxed some other structures of this formula and put them higher, and DFT didn't calculate them, so one may still be lower."]}, "run_times": {"this_property": ["r²SCAN+rVV10 single point with band energies, 3 runs (6 atoms, 75 k-points): from 6 s (bands at 28 k-points) to 10 s (bands at 50 k-points) on 4 vCPUs (AMD EPYC), summing to 23 s.", "r²SCAN+rVV10 single point with band energies, 3 runs (6 atoms, 75 k-points): from 6 s (bands at 170 k-points) to 7 s (bands at 320 k-points) on 16 vCPUs (AMD EPYC), summing to 19 s.", "BoltzTraP2, band interpolation and Boltzmann transport (6 atoms, 6 bands, 365 irreducible k-points): 15 s on 4 vCPUs (Intel Xeon).", "Together these used 7.6 vCPU-minutes."]}}